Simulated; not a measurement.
{"formula": "BaMgO2", "space_group": "Cmcm", "property": "point defect", "of": {"defect": "Cr on Mg's site"}, "method": {"name": "HSE06 supercell at one k-point, with the atoms held where r²SCAN left them after a search in PBEsol, and corrected for its size", "program": "VASP 6.6.1, with our DFT code for the band gap and the permittivities, and pydefect 0.10.1 for the correction", "known_error": "Twelve levels of V to Ni in five semiconductors, none an oxide or halide, lay 0.2 eV too near the valence band on average and up to 0.75."}, "notes": ["Charges from +4 to −2 were calculated, in a supercell of 48 atoms whose images lie 10.0 Å apart. There, at one mean-value k-point, away from Γ, VASP relaxed 40 defect structures with PBEsol, and then, with r²SCAN, the best at each charge that the defect held. A relaxation stops, often at its first step in the second functional, once it is predicted to gain under 4 meV more in the first or 8 meV in the second, and that gain is counted. One that runs out of steps may have up to 50 meV left. The size correction (after Kumagai and Oba) uses a static permittivity of 13 to 21 by axis.", "Where Cr has a partly filled d or f shell, its levels are less sure, since its structures and spins come from semilocal functionals, and a hybrid too can misplace such a shell.", "Only the nearest neighbours are listed, so longer bonds may be left out.", "The remaining notes are on the crystal's structure and ground state.", "The gap in r²SCAN is typically 20 to 30% too narrow, by our tests."], "caution": "Some of these results are doubtful; see the notes after them.", "values": {"host_band_gap_eV": 4.68, "stable_charges": [3, 2, 1, 0, -1], "transition_levels": [{"charges": "+3/+2", "above_valence_band_eV": 0.34, "below_conduction_band_eV": 4.34}, {"charges": "+2/+1", "above_valence_band_eV": 2.34, "below_conduction_band_eV": 2.35}, {"charges": "+1/0", "above_valence_band_eV": 3.31, "below_conduction_band_eV": 1.37}, {"charges": "0/-1", "above_valence_band_eV": 4.15, "below_conduction_band_eV": 0.54}]}, "structure": {"cell": {"a": 3.484, "b": 12.075, "c": 5.985}, "sites": [["Ba", "4c", 0, 0.3717, 0.25], ["Mg", "4c", 0, 0.1039, 0.25], ["O", "4a", 0, 0, 0], ["O", "4c", 0, 0.6887, 0.25]], "relaxed_in": "r²SCAN", "starting_structure": "a calculated one from the Open Quantum Materials Database"}, "ground_state": {"method": "r²SCAN", "program": "our DFT code", "energy_above_hull_meV_per_atom": 72, "magnetic_order": "none"}, "notes_on_the_results": {"notes": ["VASP then ran HSE06 on seven of the defect's structures and on the perfect cell, with the atoms held. Those are the states that were stable in r²SCAN or might become so, with any other spin that lay lowest in PBEsol but that neither of the two could hold, and the hybrid hasn't tested any other charge. The valence-band top is the perfect cell's highest level, moved by r²SCAN's step from its k-point to the true top, and the gap of 4.7 eV is HSE06's by our DFT code.", "As the Fermi level rises through the gap, the defect's charge goes from +3 to +2, then +1, then 0, then −1. (+3/+2) lies 0.34 eV above the valence-band top and 4.34 eV below the conduction-band bottom. (+2/+1) lies 2.34 eV above the valence-band top and 2.35 eV below the conduction-band bottom. (+1/0) lies 3.31 eV above the valence-band top and 1.37 eV below the conduction-band bottom. (0/−1) lies 4.15 eV above the valence-band top and 0.54 eV below the conduction-band bottom.", "Counting from the valence-band top, the study from r²SCAN's energies, in the same gap, has (+4/+3) at 0.15 eV; (+3/+2) at 0.77 eV; (+2/+1) at 2.64 eV; (+1/0) at 3.54 eV; (0/−1) at 4.00 eV.", "At a charge of +3, with one unpaired electron and 91% of the atoms' spin on one Cr, it has 4 O at 1.72 Å, where Mg had 4 O at 1.95 to 2.02 Å. At a charge of +2, with two unpaired electrons and 95% of the atoms' spin on one Cr, it has 4 O at 1.79 Å, where Mg had 4 O at 1.95 to 2.02 Å. At a charge of +1, with three unpaired electrons and 96% of the atoms' spin on one Cr, it has 4 O at 1.88 to 1.94 Å, where Mg had 4 O at 1.95 to 2.02 Å. At a charge of 0, with four unpaired electrons and 96% of the atoms' spin on one Cr, it has 4 O at 1.98 to 2.05 Å, where Mg had 4 O at 1.95 to 2.02 Å. At a charge of −1, with five unpaired electrons and 92% of the atoms' spin on one Cr, it has 4 O at 2.12 Å, where Mg had 4 O at 1.95 to 2.02 Å.", "In HSE06 some of the charge is in a band at a charge of −2, so that state is left out.", "At a charge of +4, HSE06 leaves a force of 1.1 eV/Å, net of any in the perfect cell, on an atom of a localised state that misses being stable by 0.49 eV, so that state might gain up to some tenths of an eV by relaxing.", "HSE06 often makes so wide a gap too narrow, by a few tenths of an eV or, in the widest, by over 2 eV, so levels may lie further from one edge or both than is given, and one just inside the true gap may be missed.", "The remaining notes are on the crystal's structure and ground state.", "The crystal's relaxation began in space group Pnma with 16 atoms in the primitive cell, and ended within 0.03 Å of the higher symmetry of space group Cmcm.", "Another structure of this formula, one from the Materials Project in space group P3_121, lies 17 meV per atom below the crystal."]}, "run_times": {"this_property": ["Our DFT code, r²SCAN single point (8 atoms, 80 k-points): 7 s on 4 vCPUs (Intel Xeon).", "Our DFT code, HSE06 single point with band energies (8 atoms, 48 k-points, bands at 1 k-point): 15 s on 16 vCPUs (Intel Xeon).", "Our DFT code, r²SCAN single point with band energies (8 atoms, 162 k-points, bands at 4 k-points): 9 s on 4 vCPUs (Intel Xeon).", "Our DFT code, r²SCAN DFPT Γ-point phonons, permittivity and Born charges with their ground state (8 atoms, 80 k-points, further k-points of its own for the field's response): 12 s on 16 vCPUs (AMD EPYC).", "pydefect, finite-size charge corrections, 46 runs: 1 to 3 s each on 4 vCPUs, summing to 94 s.", "Its runs, timed or not, include those on the perfect crystal, and the semilocal search for the defect's structures."]}}